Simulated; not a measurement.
{"formula": "SrBi2Nb2O9", "space_group": "Cmc2_1", "property": "an insulator's gap by self-consistent GW, with excitons in the screening", "method": {"name": "QSGW with the vertex, starting from the crystal as relaxed in r²SCAN", "program": "VASP 6.6.1; our DFT code", "as_run": ["QSGW with the vertex, by VASP on top of our DFT code's G₀W₀, on the structure that r²SCAN relaxed in our DFT code, without spin–orbit coupling or phonons. Starting from HSE06, the levels and orbitals are iterated in both G and the screening, first plainly and then with the attraction between electrons and holes in the screening."], "by_quantity": ["band gap, least direct gap: QSGW with the vertex"], "in_general": "Quasiparticle self-consistent GW, with a vertex that adds the attraction between electrons and holes to its screening, and so removes most of plain QSGW's excess. A like method missed measured gaps by 0.3 eV on average over 101 crystals (Großmann and colleagues, 2025). Spin–orbit coupling and phonons, which both narrow gaps, are left out. Our DFT code calculates the first step and VASP the further cycles. Our own scripts extrapolate the first step in plane waves and k-points, add the cycles' change, corrected for their coarse mesh, and interpolate onto denser bands.", "caveats": ["The vertex's step is from 4 k-points, with 82 filled bands and 30 empty ones. The numerical error is about ±0.37 eV, its largest part from the vertex's bands and cycles."]}, "notes": ["QSGW with the vertex, by VASP on top of our DFT code's G₀W₀, on the structure that r²SCAN relaxed in our DFT code, without spin–orbit coupling or phonons. Starting from HSE06, the levels and orbitals are iterated in both G and the screening, first plainly and then with the attraction between electrons and holes in the screening.", "The attraction between electrons and holes makes the electrons screen more strongly, and that is what narrows the gap."], "values": {"band_gap_by_QSGW_with_the_vertex_in_eV": 4.56, "least_direct_gap_by_QSGW_with_the_vertex_in_eV": 4.57}, "structure": {"cell": {"a": 24.981, "b": 5.573, "c": 5.591}, "sites": [["Sr", "4a", 0, 0.25, 0], ["Bi", "8b", 0.1998, 0.2188, 0.078], ["Nb", "8b", 0.0835, 0.2504, 0.4966], ["O", "4a", 0, 0.297, 0.4636], ["O", "8b", 0.0675, 0.0188, 0.7378], ["O", "8b", 0.0847, 0.4754, 0.1987], ["O", "8b", 0.1567, 0.1833, 0.4613], ["O", "8b", 0.2501, 0.479, 0.2829]], "relaxed_in": "r²SCAN", "starting_structure": "a calculated one from the Materials Project"}, "notes_on_the_results": {"notes": ["Band gap by QSGW with the vertex: 4.56 eV, direct, at the zone-boundary point k = (1, 0, 0). Other k-points, in another valley or along a flat band, lie so near an edge in energy that whether the gap is direct is too close to tell. Taken at face value, the conduction band is about as high at Γ as at the zone-boundary point k = (1, 0, 0). Here k is in the reciprocal axes of the conventional cell.", "Between the two edge states HSE06 gives a gap of 3.61 eV, one step of GW from it gives 4.24, QSGW gives 4.81 and QSGW with the vertex gives 4.56.", "Spin–orbit coupling changes r²SCAN's gap by under 0.02 eV, which isn't included."], "on_the_method": {"uncertainty_of_the_calculation": {"band gap": "0.37 eV"}}}, "run_times": {"this_calculation": ["Our DFT code, G₀W₀@HSE06 quasiparticle energies with their ground state (28 atoms, 9 k-points, 1,004 bands, 100 eV screening cutoff): 86 s on 16 vCPUs (Intel Xeon).", "Our DFT code, G₀W₀@HSE06 quasiparticle energies with their ground state (28 atoms, 20 k-points, 1,004 bands, 100 eV screening cutoff): 2.8 min on 60 vCPUs (AMD EPYC).", "Our DFT code, G₀W₀@r²SCAN quasiparticle energies with their ground state, 2 runs (28 atoms, 4 k-points): 27 s (1,004 bands, 100 eV screening cutoff) and 54 s (1,087 bands, 105 eV screening cutoff) on 4 vCPUs (AMD EPYC).", "Our DFT code, G₀W₀@r²SCAN quasiparticle energies with their ground state (28 atoms, 4 k-points, 2,009 bands, 165 eV screening cutoff): 53 s on 16 vCPUs (AMD EPYC).", "Our DFT code, G₀W₀@r²SCAN quasiparticle energies with their ground state (28 atoms, 4 k-points, 3,840 bands, 260 eV screening cutoff): 3.0 min on 60 vCPUs (AMD EPYC).", "Our DFT code, r²SCAN single point with band energies, 3 runs (28 atoms, 36 k-points): from 16 s to 21 s (both of those: bands at 1 k-point) on 4 vCPUs, summing to 54 s.", "Our DFT code, r²SCAN+SOC single point with band energies (28 atoms, 36 k-points, with a search for the band edges over many further k-points): 57 s on 16 vCPUs (Intel Xeon)."]}}